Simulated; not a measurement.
{"step": "Rh(CH2CHCH2)(CO)2* → Rh(CH2CHCH)(CO)2* + H*", "covered_by": "Rh*, 16 in the cell, or 15.8 a nm²", "face": "RhAl(110)", "about": "Part of a network of reactions for the thermal atomic layer deposition of RhAl on itself. The slab was cut from the crystal at rev-vdW-DF2's lattice (a = 2.990 Å), and is 6.4 Å thick, with its lowest 50% of atoms held and Al and Rh outermost. In rev-vdW-DF2 it had the lowest surface energy of 8 endings of 5 low-index faces that aren't polar, each in its smallest cell, at chemical potentials midway between those of the film's equilibria with its two neighbouring solids. In rev-vdW-DF2's tests of this slab with Cl, CO and an adatom, a finer k-mesh than the energies' moved an energy of adsorption by up to 0.04 eV (2.3%), a wider cell (where the site was the same) by 0.009 eV (0.5%), and more held layers by 0.06 eV (3.7%), where the percentages are of those energies' mean size.", "method": "Plane-wave PAW DFT in our DFT code. rev-vdW-DF2 made the structures and vibrations, from starts that learned potentials proposed, and r²SCAN+rVV10, optB88-vdW and RPBE are single points on those structures. optB88-vdW is close kin to rev-vdW-DF2, so their agreement shows little. RPBE has no dispersion, so it binds large fragments too weakly, to the slab and to each other. A star marks what is adsorbed. Energies are electronic, with no zero-point energy unless they say so. PET-MAD ran with D3 dispersion. The slab is Al32Rh32, with its lowest 32 atoms held, in a cell of 1.01 nm² by 27.5 Å, with a dipole correction. Its k-mesh is 2×2 shifted for structures and 3×3 for energies, which are extrapolated from a Gaussian smearing of 0.2 eV. Each energy had a search for lower electronic states. rev-vdW-DF2's also tested for a magnet, and the other methods have spin only where it found one. In a bond or a structure the slab's atoms are marked (s) and the layer's (l), and z is from the slab's highest atom under the layer alone. Atoms count as bonded within 1.22 times the sum of their covalent radii plus 0.1 Å, and hollows of different stacking aren't told apart. Wavenumbers are with the slab held still, so by the reduced mass the stretch of a bond to one of its atoms is too low, by up to about half where that atom is much the lighter. The layer is held still too, so the stretch of a heavy atom's bond to one of its light atoms can be several times too low. The layer serves as the surface. Its atoms stay near their places in the lowest arrangement found in which all touch the slab, and none of the slab's moves by over about 1.8 Å. Each energy is taken against that layer alone. Whatever the equation names is added to the whole layer. Whether such a layer would form, or last at a process's temperature, isn't tested here. Each reactant and product is at its lowest found, in a cell of its own with the whole layer.", "the_layer_alone_in_rev-vdW-DF2": {"copies_by_their_bonds": {"Rh to 1 Al and 2 Rh": 6, "Rh to 2 Al and 1 Rh": 6, "Rh to 2 Al and 2 Rh": 4}, "contacts_of_bonding_length_between_copies": {"Rh–Rh": 44}}, "search": "The learned potential PET-MAD began 18 scans and 40 guesses with the bonds half made, and refined the lowest. DFT tried 1 of its lowest paths, and a lower one may exist. Moves between sites are taken to be faster than the step.", "known_errors": ["Against 15 barriers of small molecules on Ru, Rh, Ir and NiAl, derived from measurements (three are those of functionals that match molecular beams, one of them RPBE), the mean absolute error was 0.41 eV (46% of the mean size) in rev-vdW-DF2, 0.50 (55%) in r²SCAN+rVV10, 0.35 (39%) in optB88-vdW and 0.16 (18%) in RPBE. On average rev-vdW-DF2 put the 7 from the gas 0.56 eV (77%) too low, the 5 splittings on the surface 0.29 eV (31%) too low and the 3 recombinations 0.28 eV (22%) too high. In rev-vdW-DF2, 29 differences between them of over 0.2 eV (0.87 on average) were 58% off, and 86% had the right sign. So rev-vdW-DF2 missed our pass mark (0.2 eV and 25%, with differences under 50% off and 85% right in sign). RPBE met it. Trends between faces are barely tested. No measured case had a halogen, a precursor or a large ligand, or was on Mo or a silicide.", "In all 26 whole reactions that were checked against tabulated enthalpies (of metal halides, carbonyls and RuO₄), all four methods put the way from the gaseous precursor to the film too far uphill, by a mean 1.6 to 1.9 eV a molecule (47% to 57% of the mean size). Their spread doesn't show this error, and how it's shared among the steps is unknown.", "That check is of clean faces. Among spectators only two values were checked, water's binding among O on Ru and CO's barrier to burning among O on Rh (with 0.44 of a layer, against the measured 0.5), and the mean absolute error was 0.18 eV (20% of the mean size) in rev-vdW-DF2, 0.33 (37%) in r²SCAN+rVV10, 0.18 (21%) in optB88-vdW and 0.27 (30%) in RPBE. These are too few for a pass.", "A lower arrangement may exist. A fragment that is no step's reactant has seldom had such a start.", "Of 161 random states and tops on covered faces, a search twice as long from another seed found one lower by over 0.1 eV for 29 (18%), by 1.12 eV at most, and only a higher one for 25. It found one for 1 of the 2 that had none.", "In 14 random cases with no spin in the narrower cells, VASP's r²SCAN+rVV10 gave the saddles' heights over their two ends within 0.008 eV of this program's on average (1.0% of their mean size), and 0.04 eV at worst."], "outcome": "The top is a saddle that was converged on DFT's forces, with a negative curvature along its mode. DFT relaxations from its two sides gave the structures before and after it. Those could stop at 0.05 eV/Å, so either may be a shelf and no true minimum.", "top_above_the_reactants_eV": {"covered": {"rev-vdW-DF2": 0.24, "r²SCAN+rVV10": 0.19, "optB88-vdW": 0.34, "RPBE": 0.49, "range": "0.30 eV, 95% of their mean size (0.15 eV without RPBE)"}, "clean": {"rev-vdW-DF2": 1.09, "r²SCAN+rVV10": 1.1, "optB88-vdW": 1.19, "RPBE": 1.35}}, "top_above_the_free_molecule_eV": {"covered": {"rev-vdW-DF2": -3.49, "r²SCAN+rVV10": -4.04, "optB88-vdW": -3.32, "RPBE": -1.45, "range": "2.59 eV, 84% of their mean size (0.72 eV without RPBE)", "signs": "agree"}, "clean": {"rev-vdW-DF2": -1.87, "r²SCAN+rVV10": -2.23, "optB88-vdW": -1.7, "RPBE": -0.12}}, "rise_of_the_top_from_the_clean_face_eV": {"rev-vdW-DF2": -1.62, "r²SCAN+rVV10": -1.81, "optB88-vdW": -1.62, "RPBE": -1.33, "range": "0.48 eV, 30% of their mean size (0.19 eV without RPBE)", "signs": "agree"}, "rates": {"about": "By transition-state theory, at kT/h over the highest in free energy of the top and the two sides, with no tunnelling, diffusion or count of equivalent paths. Where two fragments meet, a constant is per site, and is to be multiplied by both coverages. The adsorbate's atoms vibrate harmonically on a rigid slab, with imaginary modes and those under 50 cm⁻¹ raised to that, which understates the entropy of what is loosely bound. They leave out the layer's own vibrations and the entropy of its arrangements. The products apart have no energy here, so no rise to them is counted.", "°C": [200, 300, 400], "forward": {"rev-vdW-DF2_zero_point_change_to_the_top_eV": -0.2, "rev-vdW-DF2_prefactor_over_the_top_at_300_°C_per_s": "3.2e+12", "log10_rate_constant_per_s": {"rev-vdW-DF2": [12.0, 12.1, 12.2], "r²SCAN+rVV10": [12.5, 12.6, 12.6], "optB88-vdW": [10.9, 11.3, 11.5], "RPBE": [9.3, 9.9, 10.4], "range": [3.2, 2.7, 2.2], "range_without_RPBE": [1.6, 1.3, 1.1]}}, "from_the_gas": {"about": "Of an ideal gas that is trapped at every collision, and then either leaves or takes this step, on 15 sites a nm².", "collisions_per_site_and_s_at_10_Pa": [5700.0, 5200.0, 4800.0], "log10_chance_per_collision": {"rev-vdW-DF2": [0.0, 0.0, 0.0], "r²SCAN+rVV10": [0.0, 0.0, 0.0], "optB88-vdW": [0.0, 0.0, 0.0], "RPBE": [0.0, 0.0, 0.0], "range": [0.0, 0.0, 0.0], "range_without_RPBE": [0.0, 0.0, 0.0]}}}, "in_rev-vdW-DF2": {"apart": {"Rh(CH2CHCH2)(CO)2*": "Rh to 4 Rh; C to 1 Rh; C to 2 Rh", "H*": "H to 3 Rh"}, "along_the_path": {"before": {"eV_against_the_top_on_the_structures_mesh": -0.2, "parting_C7–H9_Å": 1.11, "bonded": "Rh to 4 Rh; C to 2 Rh (×2); H to 1 Rh; C to 1 Rh"}, "top": {"eV_against_the_top_on_the_structures_mesh": 0.0, "parting_C7–H9_Å": 1.56, "bonded": "Rh to 4 Rh; C to 2 Rh (×2); H to 1 Rh; C to 1 Rh"}, "after": {"eV_against_the_top_on_the_structures_mesh": -0.58, "parting_C7–H9_Å": 3.33, "bonded": "Rh to 4 Rh; C to 2 Rh (×2); H to 3 Rh; C to 1 Rh"}}, "at_the_top": {"bonds_to_the_slab_Å": {"Rh1–Rh(l)": [2.52, 2.73, 2.73, 2.82], "C7–Rh(l)": [2.08, 2.1], "H9–Rh(l)": [1.61], "C10–Rh(l)": [1.93], "C12–Rh(l)": [2.06, 2.09]}, "own_bonds_Å": {"Rh1–C2": 2.12, "Rh1–C5": 2.24, "C2–C5": 1.42, "C5–C7": 1.49, "Rh1–C10": 2.05, "C10–O11": 1.18, "Rh1–C12": 2.09, "C12–O13": 1.2}, "bader_charge_e": -0.5, "bader_charges_e": {"Rh1": 0.3, "C2": -0.11, "C5": -0.08, "C7": -0.21, "C10": 0.81, "O11": -1.08, "C12": 0.69, "O13": -1.07}, "work_function_eV": {"the_layer_alone": 5.35, "with_it": 5.22}, "wavenumbers_cm-1": "752i 37 78 96 111 146 161 190 204 219 256 313 330 351 363 385 396 413 432 440 480 574 693 827 841 907 917 1029 1146 1190 1327 1426 1674 1805 1896 2845 3000 3018 3085", "structure_Å": "Rh1 0.00 0.00 3.96; C2 1.73 0.01 5.19; H3 2.53 0.65 4.81; H4 1.33 0.27 6.17; C5 1.63 -1.33 4.73; H6 1.12 -2.06 5.37; C7 2.59 -1.96 3.78; H8 3.19 -2.73 4.32; H9 3.78 -0.96 3.76; C10 -1.71 -1.11 4.12; O11 -2.25 -1.45 5.11; C12 -0.26 2.07 3.85; O13 -0.33 2.82 4.79; Rh(l) -1.79 -1.06 2.19; Rh(l) 1.07 1.84 2.26; Rh(l) -1.60 1.66 2.34; Rh(l) 0.86 -0.87 1.76; Rh(l) 2.03 -3.22 2.20; Rh(l) 3.44 -0.95 2.18"}}, "doubts": ["Some of these results are doubtful; see the notes after them."], "notes_on_the_results": {"doubts": ["On PET-MAD 13 of 112 starts of Rh(CH2CHCH2)(CO)2* broke up, so it may split as it lands. Its state is only the lowest that stayed whole."]}, "run_times": ["a search for a fragment's layers with the learned potential PET-MAD (88 atoms): 1,387 s on 16 vCPUs (AMD EPYC).", "anneals by molecular dynamics, and relaxations with a learned potential, and not DFT (80 atoms): 131 s on one shared H100.", "relaxations with a learned potential, and not DFT (80 atoms): 2 s on one shared H100.", "rev-vdW-DF2 relaxation of a slab in our DFT code, 5 runs (80 atoms): 70 to 222 s each on 16 vCPUs (AMD EPYC, Intel Xeon).", "rev-vdW-DF2 single point on a slab in our DFT code, with a search for lower electronic states, 4 runs (80 to 93 atoms): 17 to 592 s each on 16 vCPUs (AMD EPYC, Intel Xeon).", "a search for a fragment's poses with the learned potential PET-MAD (93 atoms): 1,495 s on 16 vCPUs (AMD EPYC).", "a search for a step's saddles with the learned potential PET-MAD (93 atoms): 1,233 s on 16 vCPUs (AMD EPYC).", "rev-vdW-DF2 search for a saddle and its ends in our DFT code, with the learned potential PET-MAD choosing the steps (93 atoms): 502 s on 16 vCPUs (AMD EPYC).", "r²SCAN+rVV10 single point on a slab in our DFT code, with a search for lower electronic states, 2 runs (80 to 93 atoms): 163 to 242 s each on 16 vCPUs (AMD EPYC, Intel Xeon).", "optB88-vdW single point on a slab in our DFT code, with a search for lower electronic states, 2 runs (80 to 93 atoms): 35 to 53 s each on 16 vCPUs (AMD EPYC).", "RPBE single point on a slab in our DFT code, with a search for lower electronic states, 2 runs (80 to 93 atoms): 33 to 126 s each on 16 vCPUs (AMD EPYC, Intel Xeon).", "rev-vdW-DF2 force constants of an adsorbate by finite differences in our DFT code, 3 runs (93 atoms): 336 to 2,120 s each on 16 vCPUs (AMD EPYC, Intel Xeon)."]}